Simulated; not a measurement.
{"formula": "Cs4CdNi3F12", "space_group": "R-3m", "property": "electric field gradients and quadrupole couplings", "method": {"name": "r²SCAN+U (U = 2.4 eV on Ni)", "program": "our DFT code", "known_error": "In our tests on 74 crystals, none a known magnet or with a U, 83 quadrupole couplings lay typically 10% from the measured ones, but small ones can be far off, and in four salts with nearly degenerate d orbitals Fe's Mössbauer splittings were mostly 1.6 to 3 times too large."}, "notes": ["The gradients are for atoms at rest. Vzz is the tensor's principal value of largest size. A coupling is the size of eQVzz/h, for the isotope's tabulated quadrupole moment Q (Stone, IAEA, INDC(NDS)-0833, 2021). A site's number counts its element's sites in the structure's order.", "The gradients are those of the magnetic state, whose order, uneven filling of the orbitals or slight distortion can give a site a gradient or an asymmetry that the structure's symmetry forbids. Where it makes a site's atoms differ, the largest is given. An NQR line leaves out the hyperfine field of that order, which would split it.", "The remaining notes are on the crystal's structure and ground state.", "In our tests on five chlorides and bromides, the gap in r²SCAN with a U was up to 1.5 eV too narrow. We have tested no fluoride, whose gap may be several eV too narrow.", "r²SCAN+U can choose the wrong magnetic order, or give one to a crystal that really has none."], "caution": "Some of these results are doubtful; see the notes after them.", "values": {"sites": {"Cs1": {"Vzz_1e21_V_per_m2": 3.58, "asymmetry": 0.0, "Vzz_axis": "along c", "isotope": "133Cs", "quadrupole_coupling_size_MHz": 0.297, "highest_NQR_line_MHz": 0.064}, "Cs2": {"Vzz_1e21_V_per_m2": 0.58, "asymmetry": 0.01, "Vzz_axis": "along c", "isotope": "133Cs", "quadrupole_coupling_size_MHz": 0.048, "highest_NQR_line_MHz": 0.01}, "Cd": {"Vzz_1e21_V_per_m2": 2.08, "asymmetry": 0.01}, "Ni1": {"Vzz_1e21_V_per_m2": -0.194, "asymmetry": 0.0, "isotope": "61Ni", "quadrupole_coupling_size_MHz": 0.76, "highest_NQR_line_MHz": 0.38}, "Ni2": {"Vzz_1e21_V_per_m2": -0.071, "asymmetry": 0.01, "isotope": "61Ni", "quadrupole_coupling_size_MHz": 0.279, "highest_NQR_line_MHz": 0.14}, "F1": {"Vzz_1e21_V_per_m2": -5.96, "asymmetry": 0.15}, "F2": {"Vzz_1e21_V_per_m2": 10.4, "asymmetry": 0.02}}}, "structure": {"cell": {"a": 6.208, "c": 30}, "sites": [["Cs", "6c", 0, 0, 0.1298], ["Cs", "6c", 0, 0, 0.2859], ["Cd", "3a", 0, 0, 0], ["Ni", "3b", 0, 0, 0.5], ["Ni", "6c", 0, 0, 0.4102], ["F", "18h", 0.1414, 0.8586, 0.4562], ["F", "18h", 0.1591, 0.8409, 0.6251]], "relaxed_in": "r²SCAN+U (U = 2.4 eV on Ni)", "starting_structure": "a measured one from the Crystallography Open Database"}, "ground_state": {"method": "r²SCAN+U", "program": "our DFT code", "energy_above_hull_meV_per_atom": 0, "magnetic_order": "antiferromagnetic"}, "notes_on_the_results": {"notes": ["The gradient at Ni1 and Ni2 is less sure than the known error says. In our repeats of gradients over 0.3 × 10²¹ V/m² that passed our other checks, our DFT code's and VASP's sizes differed by over a quarter at 17 of 48 sites of Ni and 12 of 44 of Ir, against 4% of all others."]}, "run_times": {"this_property": ["Our DFT code, r²SCAN+U single point with electric field gradients (40 atoms, 54 k-points, spin-polarised): 96 s on 16 vCPUs (AMD EPYC)."]}}